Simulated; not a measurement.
{"material": "amorphous SiO₂/largely crystalline HfO₂ with an oxide layer of 50% Al and 50% Ce, at 10.9×10¹⁴ cations/cm²", "family": "thinner and thicker dipole layers between amorphous silica and largely crystalline hafnia", "design": {"dopant": "Al", "codopant": "Ce", "share": 50, "cations": 12}, "added_cations_1e14_per_cm2": {"Al": 5.44, "Ce": 5.44}, "method": "Learned potentials made this structure. NEP89 quenched the two films, and PET-MAD relaxed them, and then, with every mass set to 25 u, melted the middle of the stack at 5000 K, held it at 3200 K for 4.5 ps, cooled it to 1400 K in 9 ps and then to 100 K, and relaxed it. r²SCAN at 500 eV (PAW, Γ point, dipole correction) then relaxed it for up to 12 steps, towards 0.12 eV/Å. Atoms tagged 0 stayed where the potentials put them, and those tagged 2 moved as one body. The undoped stacks' and crystalline oxides' values were calculated beforehand in the DFT code, with the same PAW files. A threshold shift is the vacuum step of a blank, which is the same stack with a layer of HfO₂, less this stack's. The blank's layer has as many cations as this one. What HSE06 adds to the blank is taken from a blank with eight. No cell was tested for whether bonds still join the silica to the hafnia.", "check_against_measurements": "At this dose the method failed its check. With La, Al and Y, mean shifts from the blank were 0.37 V off, where predicting no shift gives 0.29, though the three came out in the measured order. From the stack with no layer, which wasn't the check's zero, they were 0.20 V off. The measured values were interpolated or scaled from other doses, and the other elements and quantities are unchecked at this one. Measured with Al alone, in other stacks: +40 mV for each 10¹⁴/cm² (Suarez-Segovia et al., IEEE Electron Device Letters), and +0.12 V for 0.56 nm of its oxide (Zheng et al., IEEE Transactions on Electron Devices, 2022). No measured shift was compared for Ce.", "limits": "There is no silicon channel, gate metal or fixed charge, and the layer was put at the interface by hand. The potentials have no explicit long-range electrostatics. PET-MAD's energies favour large dipoles more than r²SCAN's do, so it probably exaggerates differences between layers. The slab's free faces can set its gap. The melt's height is fixed by an assumed volume for each oxide, which the added thickness mostly repeats.", "note": "This is one small glass. Its step scatters from glass to glass by 0.6 to 1.2 V, depending on the layer, so only the mean of many is a prediction. A state's shares are as the DFT code divides it among the atoms, and another division would give other shares.", "zero_of_the_shifts": "The blank only adds HfO₂ to HfO₂, which should shift nothing, yet its vacuum step lies 0.41 ± 0.05 V from that of the stack with no layer, for an unknown cause. So the zero of these shifts is unsure by about that much, and those from the blank were mostly more negative than the measured ones.", "threshold_shift_of_all_cells_V": {"mean": -0.475, "standard_error": 0.065, "cells": 122, "mean_from_the_stack_with_no_layer": -0.058}, "r2SCAN": {"vacuum_step_hafnia_less_silica_eV": -1.335, "slab_gap_eV": 1.578, "highest_filled_state_shares": {"Si": 0.0, "O": 0.95, "Hf": 0.02, "Ce": 0.02, "Al": 0.01}, "lowest_empty_state_shares": {"Si": 0.0, "O": 0.03, "Hf": 0.0, "Ce": 0.97, "Al": 0.0}, "threshold_shift_V": -0.391, "largest_force_left_eV_per_angstrom": 0.111, "dopants": {"Al": {"effective_coordination_number": 4.63, "oxygen_bond_angstrom": 1.83, "share_of_its_oxygens_on_Si": 0.33, "share_of_its_oxygens_on_Hf": 0.67}, "Ce": {"effective_coordination_number": 5.07, "oxygen_bond_angstrom": 2.217, "share_of_its_oxygens_on_Si": 0.44, "share_of_its_oxygens_on_Hf": 0.4}}, "Si_O_Si_bridges": 38, "oxygens_on_one_Si": 20, "O_O_bonds": 0}, "structure_from_the_learned_potentials": {"cell_angstrom": [10.5, 10.5, 30.0], "elements": "Si Si O O O O Si Si O Si Si Si O O Si O O O O O Si Si Si O Si Si O O Si Si O Si O O O O O Si Si O O O O O O O O O O O Si O Si O O O Si O O O Si O O O O O O O O Si Si O O O O O O O O Hf Hf O Hf Hf O O Hf O O Hf Hf O O O Hf O O O O O O O Hf O O Hf Hf Hf Hf O O Hf Hf O O O Hf Hf O O O O O O Hf O O Hf Hf O O O O Hf O O Hf O O O Hf O Hf O O Ce Ce Ce Al O O O O O O O O O Al O O Al Ce Ce O Al O O O Al Ce O O O O Al O", "tags": "010100010111011111010101011000001110111100011011101101011010000110011010122222112222222112211212121211111112222112212221112122121212211111221111111111111111111111111111111111111", "positions_angstrom": [[0.085, 1.847, 6.184], [1.092, 8.19, 9.21], [5.733, 1.923, 8.846], [2.169, 1.313, 10.477], [9.48, 2.924, 5.553], [9.494, 8.159, 6.124], [8.336, 3.964, 6.18], [8.152, 7.474, 14.133], [6.788, 7.422, 5.894], [2.932, 2.633, 11.031], [6.793, 1.382, 9.907], [1.398, 0.091, 11.266], [6.843, 3.628, 5.605], [2.88, 6.124, 11.335], [4.142, 7.178, 11.244], [1.892, 5.379, 13.775], [5.263, 6.56, 12.271], [6.442, 4.627, 16.649], [8.656, 5.58, 6.075], [2.524, 0.768, 16.744], [0.212, 9.227, 6.475], [9.577, 4.646, 10.994], [4.4, 2.756, 8.451], [8.501, 5.674, 10.318], [8.275, 7.118, 6.556], [8.881, 7.073, 9.591], [1.466, 9.164, 10.462], [4.267, 8.167, 5.112], [3.259, 9.254, 5.863], [3.869, 7.798, 8.231], [1.657, 8.867, 5.752], [5.261, 3.991, 5.866], [5.204, 0.281, 13.056], [5.161, 7.847, 14.78], [7.941, 8.134, 15.625], [4.216, 2.88, 5.241], [2.23, 0.135, 12.685], [5.513, 1.86, 12.646], [3.78, 8.242, 15.686], [3.672, 3.309, 9.763], [1.594, 2.156, 5.635], [10.28, 0.24, 5.988], [2.362, 7.375, 8.659], [4.616, 7.527, 9.695], [10.355, 0.395, 11.564], [8.092, 7.309, 8.176], [8.332, 1.694, 9.434], [4.022, 2.35, 12.216], [6.533, 2.06, 11.389], [3.715, 9.208, 7.433], [4.456, 5.843, 20.288], [8.652, 8.304, 10.583], [5.203, 6.975, 5.792], [3.756, 8.563, 11.891], [8.313, 3.641, 7.76], [7.136, 6.217, 14.006], [5.532, 6.445, 13.883], [0.012, 2.103, 7.785], [10.488, 7.032, 9.36], [4.516, 6.73, 7.231], [3.172, 1.799, 5.912], [5.078, 5.465, 5.166], [3.427, 1.845, 7.523], [0.294, 5.529, 11.619], [10.044, 3.651, 9.782], [3.462, 0.288, 5.355], [4.916, 3.97, 7.478], [2.189, 8.617, 19.069], [6.785, 10.322, 10.218], [9.313, 2.744, 8.654], [1.788, 5.235, 12.153], [0.502, 9.185, 8.093], [7.574, 8.691, 13.219], [4.326, 4.328, 23.075], [1.85, 2.573, 24.832], [4.659, 6.078, 24.886], [9.909, 2.571, 24.887], [1.85, 6.075, 24.833], [4.801, 7.26, 19.564], [8.313, 4.346, 17.091], [3.216, 9.575, 23.359], [7.099, 9.576, 24.831], [5.804, 7.824, 24.461], [0.552, 4.32, 24.462], [4.326, 0.826, 23.076], [1.798, 7.826, 22.874], [0.551, 7.821, 24.461], [10.158, 8.041, 19.41], [0.696, 0.636, 19.222], [0.555, 0.821, 24.462], [8.467, 9.574, 23.359], [9.279, 4.595, 15.285], [8.322, 0.938, 19.07], [9.579, 0.822, 23.074], [1.336, 9.945, 17.669], [7.049, 7.821, 22.874], [5.66, 9.377, 20.879], [1.85, 9.573, 24.832], [8.22, 6.12, 21.268], [7.1, 6.076, 24.834], [7.642, 10.404, 16.811], [7.641, 7.552, 19.115], [6.82, 4.009, 20.724], [4.716, 5.243, 14.558], [0.24, 4.66, 19.14], [1.179, 8.129, 20.793], [1.45, 4.208, 20.736], [3.215, 6.077, 23.36], [5.801, 0.824, 24.462], [4.658, 9.574, 24.886], [7.096, 2.573, 24.831], [4.17, 9.208, 19.41], [9.419, 6.142, 19.615], [9.909, 6.072, 24.884], [1.799, 4.324, 22.876], [7.926, 4.524, 19.174], [8.466, 2.571, 23.36], [8.466, 6.072, 23.359], [4.656, 2.578, 24.888], [8.234, 9.876, 21.184], [8.184, 2.446, 21.234], [2.332, 3.401, 18.955], [9.576, 4.32, 23.076], [3.104, 2.651, 21.172], [3.216, 2.576, 23.359], [7.048, 0.823, 22.875], [5.631, 10.474, 18.635], [5.801, 4.325, 24.463], [9.637, 0.888, 20.653], [7.046, 4.326, 22.876], [0.494, 2.403, 21.067], [1.799, 0.826, 22.874], [9.577, 7.823, 23.072], [6.702, 7.62, 20.824], [3.192, 9.417, 14.706], [3.029, 5.842, 21.04], [6.677, 0.578, 20.33], [5.676, 2.335, 20.361], [4.327, 7.826, 23.073], [9.909, 9.572, 24.886], [2.054, 0.878, 20.741], [0.481, 6.165, 21.025], [5.474, 3.103, 15.875], [5.732, 5.863, 21.313], [4.012, 9.031, 17.134], [0.341, 6.388, 15.614], [8.391, 10.042, 11.646], [8.815, 8.634, 17.555], [4.363, 0.747, 17.426], [3.019, 9.53, 21.219], [7.746, 2.423, 16.251], [4.824, 4.484, 19.535], [3.469, 3.296, 15.309], [2.909, 6.871, 15.763], [9.704, 7.134, 13.952], [9.298, 6.19, 17.429], [0.514, 8.283, 16.702], [0.458, 2.106, 14.486], [4.064, 2.826, 19.378], [9.917, 2.836, 17.484], [8.193, 0.751, 13.698], [0.961, 3.71, 17.815], [2.315, 1.528, 14.69], [6.75, 10.199, 14.965], [10.057, 0.076, 17.038], [8.818, 1.339, 17.338], [5.117, 0.944, 15.805], [1.56, 4.709, 16.45], [4.719, 2.487, 17.728], [3.718, 9.746, 13.057], [8.86, 2.846, 14.062], [0.428, 9.899, 21.308], [3.397, 0.727, 19.188], [1.953, 3.654, 11.772], [8.94, 3.758, 12.181], [3.024, 5.078, 15.168], [6.143, 2.653, 13.909]]}, "structure_after_r2SCAN": {"cell_angstrom": [10.5, 10.5, 30.0], "elements": "Si Si O O O O Si Si O Si Si Si O O Si O O O O O Si Si Si O Si Si O O Si Si O Si O O O O O Si Si O O O O O O O O O O O Si O Si O O O Si O O O Si O O O O O O O O Si Si O O O O O O O O Hf Hf O Hf Hf O O Hf O O Hf Hf O O O Hf O O O O O O O Hf O O Hf Hf Hf Hf O O Hf Hf O O O Hf Hf O O O O O O Hf O O Hf Hf O O O O Hf O O Hf O O O Hf O Hf O O Ce Ce Ce Al O O O O O O O O O Al O O Al Ce Ce O Al O O O Al Ce O O O O Al O", "tags": "010100010111011111010101011000001110111100011011101101011010000110011010122222112222222112211212121211111112222112212221112122121212211111221111111111111111111111111111111111111", "positions_angstrom": [[0.085, 1.847, 6.184], [1.077, 8.17, 9.196], [5.733, 1.923, 8.846], [2.129, 1.29, 10.419], [9.48, 2.924, 5.553], [9.494, 8.159, 6.124], [8.336, 3.964, 6.18], [8.084, 7.407, 14.055], [6.788, 7.422, 5.894], [2.897, 2.602, 10.979], [6.803, 1.318, 9.845], [1.325, 0.09, 11.21], [6.843, 3.628, 5.605], [2.808, 6.082, 11.247], [4.083, 7.123, 11.199], [1.886, 5.359, 13.707], [5.172, 6.466, 12.231], [6.467, 4.598, 16.537], [8.656, 5.58, 6.075], [2.528, 0.747, 16.608], [0.212, 9.227, 6.475], [9.514, 4.624, 10.968], [4.4, 2.756, 8.451], [8.466, 5.654, 10.27], [8.275, 7.118, 6.556], [8.884, 7.055, 9.575], [1.406, 9.141, 10.462], [4.267, 8.167, 5.112], [3.259, 9.254, 5.863], [3.869, 7.798, 8.231], [1.657, 8.867, 5.752], [5.261, 3.991, 5.866], [5.136, 0.217, 13.007], [5.121, 7.766, 14.705], [7.863, 8.026, 15.56], [4.216, 2.88, 5.241], [2.16, 0.119, 12.632], [5.476, 1.78, 12.586], [3.744, 8.176, 15.598], [3.647, 3.315, 9.745], [1.594, 2.156, 5.635], [10.28, 0.24, 5.988], [2.362, 7.375, 8.659], [4.614, 7.509, 9.686], [10.289, 0.426, 11.491], [8.092, 7.309, 8.176], [8.334, 1.678, 9.411], [4.0, 2.289, 12.143], [6.54, 1.908, 11.366], [3.715, 9.208, 7.433], [4.521, 5.825, 20.135], [8.69, 8.256, 10.61], [5.203, 6.975, 5.792], [3.685, 8.498, 11.858], [8.313, 3.641, 7.76], [7.09, 6.133, 13.907], [5.485, 6.359, 13.825], [0.012, 2.103, 7.785], [10.488, 6.992, 9.33], [4.516, 6.73, 7.231], [3.172, 1.799, 5.912], [5.078, 5.465, 5.166], [3.427, 1.845, 7.523], [0.233, 5.476, 11.625], [10.044, 3.634, 9.788], [3.462, 0.288, 5.355], [4.916, 3.97, 7.478], [2.227, 8.58, 18.94], [6.811, 10.243, 10.073], [9.313, 2.744, 8.654], [1.747, 5.192, 12.093], [0.502, 9.185, 8.093], [7.476, 8.624, 13.159], [4.406, 4.315, 22.917], [1.929, 2.56, 24.674], [4.738, 6.065, 24.728], [9.988, 2.557, 24.729], [1.929, 6.062, 24.675], [4.866, 7.233, 19.402], [8.331, 4.318, 16.985], [3.295, 9.562, 23.202], [7.178, 9.563, 24.673], [5.883, 7.811, 24.303], [0.632, 4.307, 24.304], [4.406, 0.813, 22.918], [1.878, 7.812, 22.716], [0.631, 7.808, 24.303], [10.205, 8.035, 19.269], [0.726, 0.604, 19.073], [0.634, 0.808, 24.304], [8.546, 9.56, 23.201], [9.279, 4.553, 15.159], [8.362, 0.907, 18.909], [9.658, 0.809, 22.916], [1.373, 9.896, 17.546], [7.128, 7.808, 22.716], [5.711, 9.357, 20.729], [1.929, 9.56, 24.674], [8.281, 6.123, 21.119], [7.18, 6.063, 24.676], [7.702, 10.37, 16.654], [7.695, 7.532, 18.966], [6.867, 3.981, 20.588], [4.696, 5.159, 14.547], [0.262, 4.614, 19.012], [1.222, 8.116, 20.659], [1.493, 4.185, 20.597], [3.294, 6.064, 23.202], [5.881, 0.811, 24.304], [4.737, 9.561, 24.728], [7.176, 2.56, 24.673], [4.22, 9.17, 19.268], [9.477, 6.13, 19.476], [9.989, 6.058, 24.726], [1.878, 4.311, 22.718], [7.969, 4.508, 19.046], [8.545, 2.558, 23.202], [8.545, 6.059, 23.201], [4.735, 2.564, 24.73], [8.29, 9.854, 21.018], [8.236, 2.431, 21.072], [2.359, 3.363, 18.819], [9.656, 4.307, 22.918], [3.172, 2.631, 21.006], [3.295, 2.563, 23.201], [7.128, 0.81, 22.717], [5.658, 10.454, 18.479], [5.88, 4.312, 24.305], [9.685, 0.87, 20.493], [7.125, 4.312, 22.718], [0.554, 2.378, 20.925], [1.878, 0.813, 22.717], [9.656, 7.81, 22.914], [6.762, 7.603, 20.678], [3.139, 9.342, 14.627], [3.098, 5.822, 20.888], [6.722, 0.551, 20.173], [5.72, 2.304, 20.217], [4.407, 7.813, 22.915], [9.988, 9.558, 24.728], [2.097, 0.854, 20.59], [0.534, 6.148, 20.877], [5.452, 3.1, 15.772], [5.789, 5.846, 21.171], [4.012, 8.989, 17.016], [0.326, 6.34, 15.486], [8.33, 10.01, 11.612], [8.853, 8.619, 17.421], [4.349, 0.741, 17.32], [3.074, 9.511, 21.066], [7.747, 2.402, 16.142], [4.88, 4.46, 19.392], [3.425, 3.222, 15.197], [2.88, 6.809, 15.708], [9.64, 7.11, 13.854], [9.349, 6.151, 17.295], [0.52, 8.249, 16.561], [0.361, 2.078, 14.332], [4.095, 2.816, 19.272], [9.934, 2.798, 17.339], [8.076, 0.678, 13.632], [0.973, 3.655, 17.703], [2.215, 1.531, 14.601], [6.664, 10.072, 14.903], [10.119, 0.058, 16.871], [8.856, 1.3, 17.179], [5.121, 0.916, 15.711], [1.555, 4.634, 16.329], [4.711, 2.481, 17.605], [3.636, 9.705, 12.986], [8.758, 2.794, 13.971], [0.49, 9.893, 21.165], [3.414, 0.679, 19.017], [1.923, 3.602, 11.756], [8.796, 3.745, 12.11], [2.984, 5.019, 15.112], [6.095, 2.624, 13.818]]}, "run_times": ["melt and quench of 2 cells with the learned potential PET-MAD, 64 runs (177 atoms): 2,208 to 4,843 s each on 4 vCPUs (AMD EPYC, Intel Xeon).", "r²SCAN relaxation, 127 runs (177 atoms): 506 to 12,526 s each on 16 vCPUs (AMD EPYC, Intel Xeon).", "HSE06 single point, 4 runs (177 atoms): 598 to 713 s each on 16 vCPUs (AMD EPYC).", "r²SCAN relaxation, with no result as it passed its time limit: 21,604 s on 16 vCPUs (AMD EPYC)."]}